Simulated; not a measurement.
{"formula": "Cu4Zn", "space_group": "C2/m", "property": "relaxed structure and formation energy", "method": {"name": "r²SCAN", "program": "dft", "known_error": "On alloys and other crystals with few anions or none in our tests, it missed measured formation enthalpies by 0.05 eV per atom and volumes by 1.5% on average. Its competing phases and elements may have used any of our builds. Put on one zero, their energies agreed within 0.13 meV per atom in nine of ten, but about one magnetic run in fifty ended in another state."}, "notes": ["A learned potential took the relaxation's first steps, and DFT finished it. No distortion of lower symmetry was looked for, except any that an order of spins or orbitals brings, so the crystal may be unstable against one.", "The hull is built from a list of measured and predicted phases of these elements, in the same method. Most of those were relaxed by a learned potential and then loosely by DFT, which in a few left the potential's cell as it was.", "In our tests the cohesive energies of 22 transition metals missed by 0.4 eV per atom on average, and a compound carries its elements' errors in proportion.", "The states at the Fermi level are averaged over about 0.1 eV.", "A label such as Cu1 counts that element's sites, in the structure's order.", "The formation energy is relative to fcc Cu and hcp Zn."], "structure": {"cell": {"a": 8.469, "b": 2.582, "c": 6.259, "beta": 120.18}, "sites": [["Cu", "4i", 0.1981, 0, 0.7973], ["Cu", "4i", 0.3988, 0, 0.5967], ["Zn", "2a", 0, 0, 0]], "relaxed_in": "r²SCAN", "before_relaxation": {"source": "a calculated one from the Alexandria database", "space_group": "C2/m", "cell": {"a": 8.569, "b": 2.616, "c": 6.339, "beta": 119.67}, "sites": [["Cu", "4i", 0.1982, 0, 0.7973], ["Cu", "4i", 0.3988, 0, 0.5963], ["Zn", "2a", 0, 0, 0]]}}, "values": {"formation_energy_eV_per_atom": -0.047, "energy_above_hull_meV_per_atom": 14, "cohesive_energy_eV_per_atom": 3.46, "band_gap_eV": 0.0, "states_at_fermi_level_per_eV_per_atom": 0.28, "unenhanced_sommerfeld_coefficient_mJ_per_K2_per_mol_of_atoms": 0.66, "density_g_per_cm3": 8.97, "volume_Å3_per_atom": 11.83, "magnetic_order": "none", "dimensions_of_bonding": 3, "is_polar": false, "nearest_neighbours_Å": {"Cu–Cu": 2.53, "Cu–Zn": 2.56}, "neighbours": {"Cu1": "9 Cu at 2.53 to 2.58 Å and 3 Zn at 2.56 Å [cuboctahedron]", "Cu2": "10 Cu at 2.53 to 2.58 Å and 2 Zn at 2.57 Å [cuboctahedron]", "Zn": "10 Cu (6 at 2.56 and 4 at 2.57 Å) and 2 Zn at 2.58 Å [cuboctahedron]"}, "lowest_mixture_of_other_formulas": [{"formula": "Cu3Zn", "space_group": "Pm-3m", "share_of_atoms": 0.8, "formation_energy_eV_per_atom": -0.076, "structure_is_by_analogy": true}, {"formula": "Cu", "share_of_atoms": 0.2}], "energy_above_that_mixture_meV_per_atom": 14}, "notes_on_the_results": {"notes": ["Another structure of this formula, one from Alexandria in space group I4/m, lies 10 meV per atom below the crystal. That structure has a formation energy of −0.057 eV per atom and 11.8 Å³ per atom, and is listed with 5 atoms in its primitive cell. On its own mesh of k-points, that structure's gap is zero in r²SCAN.", "No lower state came from starting with parallel spins."]}, "run_times": {"relaxation_and_ground_state": ["The learned potential PET-MAD, first guess at the structure, which DFT may not use (5 atoms): 13 s on 4 vCPUs (AMD EPYC).", "r²SCAN single point, 5 runs (5 atoms): from 8 s (144 k-points, spin-polarised) to 20 s (1,600 k-points) on 4 vCPUs, summing to 66 s.", "r²SCAN relaxation, 2 runs (5 atoms, 5 steps): 7 s (735 k-points) and 10 s (1,600 k-points) on 16 vCPUs (AMD EPYC).", "r²SCAN single point with band energies (5 atoms, 800 k-points, bands at 1,029 k-points): 10 s on 16 vCPUs (AMD EPYC).", "Together these used 12 vCPU-minutes."]}}